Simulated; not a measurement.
{"case": "Bi in place of Si at the interface of C54-TiSi₂(111) on Si(001)", "method": "The results below are calculated by density functional theory, and not measured. Each follows the name of its functional. The learned potential PET-MAD relaxed 300 starting structures. From its lowest, undistorted sites and displacements of the best, r²SCAN in our DFT code (PAW, 500 eV, Gaussian smearing of 0.1 eV) relaxed 29 to 0.02 eV/Å on a shifted 3×2 k-mesh, and gave the listed sites' values on 6×4. The slab has a dipole correction. Its two ends are held, at the distance that PET-MAD's relaxation or else the clean cell gave, unless r²SCAN's stress across it was over 0.3 GPa and so reset that. HSE06, also in our DFT code, ran on the whole cell at r²SCAN's structures. Its value is its difference from r²SCAN on 3×2, added to r²SCAN's. Taking that on 2×1 instead moves the energies and shifts that are given by up to 0.02 eV. For 5 of HSE06's sites our DFT code warned that a state with a gap or unpaired electrons might lie lower, which wasn't pursued. Band edges are the bulk crystal's in the same functional, placed in the cell by the potential at its atoms. For the lower density, only each region's lowest site, and any undistorted rival of a distorted one, were relaxed again by r²SCAN in a wider cell, with spin where they had it and values on 3×3. The meshes leave a change of under about 0.03 eV between the densities unresolved. A site has spin only where a moment is given. Nothing has spin–orbit coupling.", "check_against_measurements": "This method failed its check against measurements: r²SCAN missed 14 segregation and partition energies at silicides and germanides by 0.46 eV (root mean square), against 0.28 eV for guessing zero, though nearly all of those rest on one study each and about half weren't at equilibrium. Its shifts at the lowest site missed 22 measured changes in the effective barrier, mostly at unknown densities of dopant, by 0.26 eV, against 0.29 eV for guessing no change, and had the right sign for only 11 of the 15 that were 0.1 eV or more. No measurement tested the segregation energy from the semiconductor's interior, which site is lowest, the barriers themselves, or any value in HSE06 or at the lower density.", "numerical_checks": "In 24 cases at contacts, r²SCAN single points in VASP came within 0.08 eV of our DFT code's for one segregation energy each and any shift, and a finer k-mesh moved those by up to 0.04 eV. A longer search found no lower site for that energy but for a form of Se in Si that only a dense sheet can take. A slab thinner by a fifth moved four dopants' energies at one contact by up to 0.07 eV from the semiconductor's interior and 0.13 eV from the metal's.", "limits": "This is one ordered interface at 0 K, with one dopant atom in each cell. It has no steps, dislocations, vacancies, clusters or second phases, which can dominate a real sample, and nothing tests whether so much of the dopant would dissolve.", "interface": "Calculated figures here are r²SCAN's, unless another method is named. C54-TiSi₂ (space group Fddd, with a = 8.23, b = 4.78 and c = 8.52 Å before straining) is laid with its (111) face on Si(001), and its [1 0 −1] direction along the semiconductor's [1 1 0]. The semiconductor has r²SCAN's own lattice, and the contact is strained to fit it, by −2.5% along that direction and +1.2% across it, with a shear strain of 1.3%. That leaves it under a mean compression of 1.7 GPa, which a relaxed film lacks. That stress raises a dopant's energy inside the contact by about 0.05 eV for each 5 Å³ that it adds, and does the opposite for one that shrinks the crystal. This orientation was picked because it fits a small cell, and needn't be the one in which a real film grows. The Si ends in a plane of 6 Si, with 2 bonds between those atoms. The next plane has 1 Si, and the one over it 4 Ti and 3 Si. At the interface, 1 Si lies off the contact's own sites, and is counted with it. The bonds from the semiconductor to the contact, up to 1.2 times the sum of the covalent radii, are 19 Si–Ti of 2.52 to 3.12 Å and 5 Si–Si of 2.36 to 2.57 Å. The slab has 30 Å of the semiconductor under 16 Å of the contact. The contact's far face is held on the strained crystal's sites, and is bare. Hydrogen closes every bond of the semiconductor's far face. The learned potential PET-MAD searched over where each crystal ends and how the two lie, with single atoms of Ti and Si added or removed, and r²SCAN relaxed 10 of its lowest structures. The lowest of those was taken. Short anneals with that potential then found no lower arrangement of the same atoms. The search may have missed a lower structure, and kept only abrupt ones, so any mixing or further reaction of the two crystals is left out. The structure wasn't compared with a measured one.", "definitions": "The segregation energy is that of the cell with Bi on the lowest site found at the interface, less that with it on the lowest found in one side's interior, both in place of Si. It is negative where the dopant prefers the interface, which reaches from about 4.0 Å under the boundary to 3.9 Å over it. The boundary is the height at which Si, below, meets C54-TiSi₂. The energies in sites count from that lowest site at the interface. Every cell is neutral and has one dopant, so in an interior too the dopants form a sheet. Its carriers can pass to the other side, 1 to 2 nm away, so that reference isn't a bulk crystal's at a set Fermi level. The shift is the doped cell's barrier for electrons less the clean cell's, from the electrostatic potential at the deep atoms of each side, so that it includes any band bending in the first 1 to 2 nm. The barrier for holes changes by as much the other way. A barrier lies between the Fermi level and a band edge of bulk Si, and is negative where the Fermi level is in that band. Bi was also tried in place of Ti or as an interstitial, with DFT only where the potential put that near the lowest. Sites that replace different atoms are compared at the chemical potentials that the crystals Si and TiSi₂ set.", "dopant_density_in_1e14_per_cm2": 1.12, "segregation_energy_eV": {"from the interior of Si": {"r2SCAN": -1.05, "HSE06": -1.1}, "from the interior of C54-TiSi₂": {"r2SCAN": -1.79, "HSE06": -1.74}}, "electron_barrier_shift_eV": {"r2SCAN": -0.01, "HSE06": -0.01}, "lowest_site_at_the_interface": {"relaxed_in": "r2SCAN", "place": "the first atomic layer of Si", "sort": "in place of Si", "height_over_the_boundary_A": -0.6, "neighbours": "2 Si at 2.64 to 2.71 Å and 3 Ti at 2.85 to 3.05 Å", "replaces_atom": 130, "largest_move_of_another_atom_A": 1.2}, "partition_energy_eV": {"inside C54-TiSi₂ less inside Si": {"r2SCAN": 0.74, "HSE06": 0.63}}, "barriers_eV": {"r2SCAN": {"clean": {"for electrons": 0.34, "for holes": 0.44}, "doped": {"for electrons": 0.33, "for holes": 0.45}}, "HSE06": {"clean": {"for electrons": 0.49, "for holes": 0.66}, "doped": {"for electrons": 0.48, "for holes": 0.67}}}, "at_a_lower_density_in_r2SCAN": {"dopant_density_in_1e14_per_cm2": 0.56, "segregation_energy_eV": {"from the interior of Si": -0.99, "from the interior of C54-TiSi₂": -1.76}, "electron_barrier_shift_eV": -0.01, "neighbours_at_the_interface": "2 Si at 2.64 to 2.72 Å and 3 Ti at 2.84 to 3.07 Å"}, "sites": [{"relaxed_in": "r2SCAN", "place": "the interior of Si", "sort": "in place of Si", "height_over_the_boundary_A": -14.2, "neighbours": "4 Si at 2.63 Å", "replaces_atom": 87, "counts_as_the_interface": false, "energy_eV": {"r2SCAN": 1.05, "HSE06": 1.1}, "raises_the_upper_ends_levels_against_the_lowers_by_eV": {"r2SCAN": 0.38}}, {"relaxed_in": "r2SCAN", "place": "the seventh atomic layer of Si", "sort": "in place of Si", "height_over_the_boundary_A": -8.7, "neighbours": "4 Si at 2.63 to 2.64 Å", "replaces_atom": 91, "counts_as_the_interface": false, "energy_eV": {"r2SCAN": 0.96}, "raises_the_upper_ends_levels_against_the_lowers_by_eV": {"r2SCAN": 0.35}}, {"relaxed_in": "r2SCAN", "place": "the third atomic layer of Si", "sort": "in place of Si", "height_over_the_boundary_A": -3.2, "neighbours": "3 Si at 2.62 to 2.68 Å", "replaces_atom": 128, "largest_move_of_another_atom_A": 1.0, "counts_as_the_interface": true, "energy_eV": {"r2SCAN": 0.21, "HSE06": 0.1}, "electron_barrier_shift_eV": {"r2SCAN": 0.03, "HSE06": 0.02}}, {"relaxed_in": "r2SCAN", "place": "the second atomic layer of Si", "sort": "in place of Si", "height_over_the_boundary_A": -1.9, "neighbours": "3 Si at 2.64 to 2.81 Å and 1 Ti at 2.91 Å", "replaces_atom": 141, "largest_move_of_another_atom_A": 0.6, "counts_as_the_interface": true, "energy_eV": {"r2SCAN": 0.12, "HSE06": 0.13}, "electron_barrier_shift_eV": {"r2SCAN": -0.06, "HSE06": -0.07}}, {"relaxed_in": "r2SCAN", "place": "the second atomic layer of Si", "sort": "in place of Si", "height_over_the_boundary_A": -1.7, "neighbours": "5 Si at 2.68 to 3.35 Å and 2 Ti at 3.49 to 3.63 Å", "replaces_atom": 129, "counts_as_the_interface": true, "energy_eV": {"r2SCAN": 0.2}, "electron_barrier_shift_eV": {"r2SCAN": -0.11}}, {"relaxed_in": "r2SCAN", "place": "the first atomic layer of Si", "sort": "in place of Si", "height_over_the_boundary_A": -0.6, "neighbours": "2 Si at 2.64 to 2.71 Å and 3 Ti at 2.85 to 3.05 Å", "replaces_atom": 130, "largest_move_of_another_atom_A": 1.2, "counts_as_the_interface": true, "energy_eV": {"r2SCAN": 0.0, "HSE06": 0.0}, "electron_barrier_shift_eV": {"r2SCAN": -0.01, "HSE06": -0.01}}, {"relaxed_in": "r2SCAN", "place": "the interior of C54-TiSi₂", "sort": "in place of Si", "height_over_the_boundary_A": 6.8, "neighbours": "5 Ti at 2.65 to 2.88 Å and 4 Si at 2.72 to 2.94 Å", "replaces_atom": 191, "counts_as_the_interface": false, "energy_eV": {"r2SCAN": 1.79, "HSE06": 1.74}}, {"relaxed_in": "r2SCAN", "place": "the interior of C54-TiSi₂", "sort": "in place of Si", "height_over_the_boundary_A": 8.1, "neighbours": "5 Ti at 2.63 to 2.87 Å and 5 Si at 2.74 to 2.95 Å", "replaces_atom": 228, "counts_as_the_interface": false, "energy_eV": {"r2SCAN": 1.8}}], "change_in_an_electrons_potential_energy": {"about": "In r²SCAN, with the dopant on that lowest site: the median over the other atoms in slices of 4 Å, against the deep atoms of Si.", "height_over_the_boundary_A": [-30, -26, -22, -18, -14, -10, -6, -2, 2, 6, 10, 14], "eV": [0.0, 0.0, 0.0, 0.0, 0.0, 0.0, -0.01, -0.01, 0.01, 0.01, 0.01, 0.01]}, "structures": {"about": "Cartesian positions in Å, both relaxed in r²SCAN. The doped one has the lowest site at the interface, and began from PET-MAD's relaxed structure. Atoms count from 1.", "cell": [[7.6993, 0.0, 0.0], [0.0, 11.5489, 0.0], [0.0, 0.0, 60.6625]], "boundary_z": 38.3, "held_atoms": [1, 2, 9, 10, 17, 18, 25, 26, 33, 34, 41, 42, 49, 50, 51, 52, 53, 54, 55, 56, 57, 58, 59, 60, 203, 204, 205, 206, 219, 220, 221, 222, 235, 236, 237, 238, 251, 252, 253, 254], "clean": ["Si 1.613 9.619 7.873", "Si 1.961 11.544 9.159", "Si 3.881 7.694 10.517", "Si 3.844 9.618 11.877", "Si 5.769 5.768 13.237", "Si 5.772 7.693 14.598", "Si 7.697 3.843 15.958", "Si 7.697 5.767 17.319", "Si 1.613 1.920 7.873", "Si 1.961 3.844 9.159", "Si 3.881 11.543 10.518", "Si 3.844 1.919 11.877", "Si 5.769 9.618 13.237", "Si 5.772 11.542 14.598", "Si 7.697 7.692 15.958", "Si 7.697 9.617 17.319", "Si 1.613 5.769 7.873", "Si 1.961 7.694 9.159", "Si 3.881 3.844 10.517", "Si 3.844 5.769 11.877", "Si 5.769 1.918 13.237", "Si 5.772 3.843 14.597", "Si 7.697 11.542 15.958", "Si 7.697 1.918 17.319", "Si 5.462 9.619 7.874", "Si 5.810 11.544 9.159", "Si 0.032 7.694 10.517", "Si 7.694 9.618 11.877", "Si 1.920 5.768 13.237", "Si 1.922 7.693 14.597", "Si 3.847 3.843 15.957", "Si 3.847 5.767 17.319", "Si 5.462 1.920 7.873", "Si 5.811 3.844 9.159", "Si 0.032 11.543 10.517", "Si 7.694 1.919 11.877", "Si 1.920 9.618 13.237", "Si 1.922 11.542 14.597", "Si 3.847 7.692 15.958", "Si 3.847 9.617 17.319", "Si 5.462 5.769 7.874", "Si 5.810 7.694 9.159", "Si 0.032 3.844 10.517", "Si 7.694 5.769 11.877", "Si 1.920 1.918 13.237", "Si 1.922 3.843 14.597", "Si 3.847 11.542 15.958", "Si 3.847 1.918 17.318", "H 0.140 9.620 7.670", "H 2.180 9.618 6.500", "H 0.139 1.919 7.671", "H 2.179 1.920 6.500", "H 0.139 5.769 7.670", "H 2.180 5.769 6.500", "H 6.028 9.619 6.500", "H 3.989 9.619 7.672", "H 3.989 1.919 7.672", "H 6.028 1.919 6.500", "H 6.028 5.769 6.500", "H 3.989 5.769 7.673", "Si 1.922 1.918 18.679", "Si 1.922 3.842 20.042", "Si 3.847 11.541 21.400", "Si 3.848 1.915 22.763", "Si 5.773 9.617 24.120", "Si 5.771 11.537 25.488", "Si 7.699 7.697 26.848", "Si 7.698 9.619 28.219", "Si 1.932 5.773 29.555", "Si 1.918 7.683 30.941", "Si 3.842 3.825 32.275", "Si 1.922 5.766 18.680", "Si 1.922 7.691 20.041", "Si 3.847 3.842 21.404", "Si 3.848 5.766 22.766", "Si 5.772 1.914 24.126", "Si 5.774 3.837 25.489", "Si 7.696 11.537 26.847", "Si 0.001 1.908 28.211", "Si 1.924 9.614 29.587", "Si 1.938 11.531 30.966", "Si 3.855 7.686 32.285", "Si 1.922 9.616 18.680", "Si 1.923 11.542 20.039", "Si 3.847 7.690 21.402", "Si 3.847 9.617 22.761", "Si 5.773 5.765 24.128", "Si 5.775 7.696 25.483", "Si 0.002 3.836 26.849", "Si 0.001 5.767 28.201", "Si 1.923 1.901 29.579", "Si 1.928 3.847 30.904", "Si 3.872 0.005 32.345", "Si 5.771 1.918 18.679", "Si 5.771 3.842 20.041", "Si 7.696 11.542 21.398", "Si 7.696 1.914 22.763", "Si 1.921 9.619 24.119", "Si 1.923 11.538 25.488", "Si 3.843 7.698 26.831", "Si 3.843 9.607 28.213", "Si 5.761 5.772 29.539", "Si 5.775 7.672 30.925", "Si 7.695 3.896 32.238", "Si 5.772 5.767 18.680", "Si 5.772 7.691 20.041", "Si 7.696 3.840 21.403", "Si 7.696 5.765 22.763", "Si 1.922 1.913 24.123", "Si 1.921 3.838 25.482", "Si 3.847 11.536 26.853", "Si 3.846 1.913 28.212", "Si 5.768 9.608 29.574", "Si 5.761 11.537 30.927", "Si 7.689 7.646 32.308", "Si 5.771 9.616 18.679", "Si 5.771 11.542 20.038", "Si 7.696 7.691 21.402", "Si 7.696 9.619 22.759", "Si 1.921 5.765 24.123", "Si 1.918 7.695 25.477", "Si 3.844 3.836 26.844", "Si 3.842 5.775 28.182", "Si 5.775 1.917 29.570", "Si 5.760 3.863 30.905", "Si 7.678 11.518 32.282", "Si 3.830 5.750 33.620", "Si 5.869 1.981 35.017", "Si 5.734 3.862 36.501", "Si 0.124 11.241 37.838", "Si 3.899 9.591 33.672", "Si 5.705 5.711 35.012", "Si 5.696 7.583 36.441", "Si 7.649 4.513 37.838", "Si 3.860 1.950 33.712", "Si 5.806 9.567 35.093", "Si 5.909 0.021 36.325", "Si 0.091 7.155 37.721", "Si 0.005 5.739 33.724", "Si 1.812 1.990 34.929", "Si 1.864 3.818 36.444", "Si 3.823 0.622 37.142", "Si 7.676 9.575 33.644", "Si 1.980 5.737 35.074", "Si 1.965 7.712 36.377", "Si 3.824 2.926 37.617", "Si 7.666 1.963 33.528", "Si 1.930 9.582 34.946", "Si 1.792 0.007 36.178", "Si 3.771 7.650 37.939", "Ti 1.725 3.331 39.183", "Ti 4.665 9.131 40.071", "Si 3.154 7.198 40.528", "Si 3.262 5.378 38.974", "Si 2.482 4.306 41.379", "Ti 2.464 0.499 42.938", "Ti 5.565 6.344 43.834", "Si 4.046 4.374 44.209", "Si 4.740 5.311 41.680", "Si 3.982 2.467 42.602", "Ti 5.539 0.287 39.170", "Ti 0.909 6.141 40.026", "Si 6.990 4.340 40.477", "Si 7.066 2.334 39.066", "Si 6.293 1.379 41.383", "Ti 6.310 9.157 42.975", "Ti 1.717 3.456 43.843", "Si 0.180 1.515 44.238", "Si 0.859 2.430 41.706", "Si 0.127 11.156 42.688", "Ti 1.539 9.011 39.182", "Ti 4.736 3.364 40.068", "Si 3.208 1.419 40.447", "Si 3.116 11.001 39.068", "Si 2.390 10.050 41.391", "Ti 2.454 6.279 42.959", "Ti 5.562 0.557 43.862", "Si 4.027 10.153 44.234", "Si 4.690 11.066 41.708", "Si 3.981 8.251 42.633", "Ti 5.570 6.324 39.160", "Ti 0.888 0.459 40.163", "Si 7.080 10.033 40.670", "Si 6.706 9.175 38.554", "Si 6.286 7.250 41.322", "Ti 6.304 3.389 42.945", "Ti 1.711 9.206 43.854", "Si 0.184 7.255 44.225", "Si 0.868 8.129 41.669", "Si 0.132 5.358 42.611", "Si 3.283 1.521 45.115", "Ti 3.290 9.270 46.703", "Ti 6.403 3.544 47.595", "Si 4.872 1.588 47.964", "Si 5.558 2.528 45.438", "Si 4.819 11.232 46.355", "Si 4.126 10.286 48.872", "Ti 4.119 6.479 50.450", "Ti 7.243 0.750 51.350", "Si 5.714 10.343 51.711", "Si 6.411 11.287 49.181", "Si 5.654 8.439 50.104", "Si 4.971 7.536 52.580", "Ti 4.974 3.731 54.163", "Si 7.246 8.537 52.907", "Si 6.501 5.692 53.809", "Si 7.137 10.178 45.141", "Ti 7.141 6.381 46.703", "Ti 2.553 0.657 47.596", "Si 1.024 10.248 47.968", "Si 1.709 11.179 45.443", "Si 0.969 8.343 46.348", "Si 0.275 7.399 48.870", "Ti 0.271 3.592 50.449", "Ti 3.393 9.412 51.350", "Si 1.865 7.455 51.710", "Si 2.560 8.399 49.181", "Si 1.805 5.549 50.106", "Si 1.121 4.649 52.580", "Ti 1.124 0.843 54.163", "Si 3.396 5.649 52.907", "Si 2.651 2.805 53.809", "Si 3.284 7.298 45.125", "Ti 3.294 3.498 46.695", "Ti 6.403 9.315 47.602", "Si 4.873 7.357 47.967", "Si 5.558 8.289 45.449", "Si 4.818 5.463 46.340", "Si 4.127 4.511 48.867", "Ti 4.120 0.705 50.452", "Ti 7.243 6.523 51.352", "Si 5.715 4.566 51.711", "Si 6.410 5.513 49.181", "Si 5.655 2.664 50.102", "Si 4.971 1.762 52.580", "Ti 4.974 9.505 54.163", "Si 7.246 2.762 52.907", "Si 6.501 11.466 53.809", "Si 7.133 4.417 45.113", "Ti 7.140 0.613 46.700", "Ti 2.555 6.428 47.599", "Si 1.020 4.477 47.970", "Si 1.712 5.407 45.443", "Si 0.973 2.573 46.355", "Si 0.277 1.624 48.869", "Ti 0.271 9.368 50.449", "Ti 3.395 3.637 51.348", "Si 1.866 1.680 51.710", "Si 2.560 2.625 49.179", "Si 1.805 11.325 50.103", "Si 1.121 10.423 52.580", "Ti 1.124 6.618 54.163", "Si 3.396 11.424 52.907", "Si 2.651 8.579 53.809"], "doped": ["Si 1.613 9.619 7.646", "Si 1.961 11.544 8.932", "Si 3.882 7.695 10.293", "Si 3.849 9.620 11.655", "Si 5.775 5.771 13.017", "Si 5.780 7.695 14.380", "Si 7.706 3.847 15.743", "Si 7.709 5.772 17.107", "Si 1.613 1.920 7.647", "Si 1.961 3.844 8.932", "Si 3.882 11.544 10.294", "Si 3.849 1.921 11.655", "Si 5.775 9.620 13.017", "Si 5.780 11.545 14.380", "Si 7.706 7.696 15.743", "Si 7.709 9.621 17.106", "Si 1.613 5.769 7.646", "Si 1.961 7.694 8.932", "Si 3.882 3.845 10.293", "Si 3.849 5.770 11.655", "Si 5.775 1.921 13.017", "Si 5.780 3.846 14.380", "Si 7.706 11.546 15.743", "Si 7.709 1.923 17.106", "Si 5.462 9.619 7.647", "Si 5.810 11.544 8.932", "Si 0.032 7.695 10.293", "Si 7.699 9.620 11.655", "Si 1.925 5.771 13.017", "Si 1.931 7.695 14.380", "Si 3.856 3.847 15.743", "Si 3.859 5.772 17.107", "Si 5.462 1.920 7.647", "Si 5.811 3.844 8.932", "Si 0.032 11.544 10.293", "Si 7.699 1.920 11.655", "Si 1.925 9.620 13.017", "Si 1.931 11.545 14.380", "Si 3.856 7.696 15.743", "Si 3.859 9.621 17.106", "Si 5.462 5.769 7.647", "Si 5.810 7.694 8.932", "Si 0.033 3.845 10.293", "Si 7.699 5.770 11.655", "Si 1.925 1.921 13.017", "Si 1.931 3.847 14.380", "Si 3.856 11.546 15.743", "Si 3.859 1.923 17.106", "H 0.140 9.620 7.443", "H 2.180 9.619 6.273", "H 0.139 1.919 7.444", "H 2.179 1.920 6.274", "H 0.139 5.769 7.443", "H 2.180 5.769 6.273", "H 6.028 9.619 6.274", "H 3.989 9.619 7.446", "H 3.989 1.920 7.445", "H 6.028 1.920 6.274", "H 6.028 5.769 6.274", "H 3.989 5.769 7.446", "Si 1.936 1.923 18.469", "Si 1.939 3.847 19.835", "Si 3.865 11.547 21.193", "Si 3.868 1.921 22.559", "Si 5.793 9.626 23.921", "Si 5.793 11.546 25.292", "Si 7.726 7.708 26.646", "Si 7.727 9.628 28.024", "Si 1.952 5.775 29.358", "Si 1.937 7.681 30.743", "Si 3.885 3.851 32.067", "Si 1.935 5.772 18.471", "Si 1.938 7.697 19.834", "Si 3.865 3.848 21.198", "Si 3.869 5.773 22.562", "Si 5.792 1.920 23.924", "Si 5.796 3.844 25.287", "Si 7.721 11.545 26.651", "Si 0.029 1.918 28.015", "Si 1.950 9.621 29.397", "Si 1.968 11.543 30.772", "Si 3.885 7.661 32.060", "Si 1.935 9.621 18.470", "Si 1.939 11.547 19.831", "Si 3.865 7.697 21.197", "Si 3.868 9.624 22.557", "Si 5.794 5.773 23.927", "Si 5.798 7.704 25.285", "Si 0.028 3.841 26.644", "Si 0.033 5.773 27.989", "Si 1.947 1.914 29.389", "Si 1.951 3.857 30.723", "Si 3.903 0.016 32.149", "Si 5.785 1.924 18.469", "Si 5.789 3.847 19.834", "Si 7.714 11.548 21.193", "Si 7.717 1.920 22.562", "Si 1.944 9.629 23.918", "Si 1.950 11.547 25.292", "Si 3.869 7.708 26.639", "Si 3.874 9.616 28.026", "Si 5.803 5.786 29.333", "Si 5.821 7.674 30.732", "Si 7.722 3.921 32.075", "Si 5.785 5.772 18.471", "Si 5.789 7.697 19.834", "Si 7.714 3.847 21.199", "Si 7.717 5.772 22.561", "Si 1.946 1.919 23.922", "Si 1.950 3.844 25.281", "Si 3.873 11.546 26.664", "Si 3.876 1.925 28.027", "Si 5.802 9.619 29.389", "Si 5.802 11.551 30.746", "Si 7.724 7.654 32.140", "Si 5.785 9.621 18.469", "Si 5.789 11.547 19.830", "Si 7.714 7.698 21.198", "Si 7.717 9.626 22.558", "Si 1.944 5.774 23.924", "Si 1.945 7.706 25.278", "Si 3.871 3.844 26.650", "Si 3.870 5.784 27.991", "Si 5.810 1.933 29.385", "Si 5.805 3.890 30.710", "Si 7.722 11.533 32.110", "Si 3.855 5.756 33.440", "Si 5.900 1.983 34.852", "Si 5.766 3.851 36.339", "Bi 0.187 10.896 37.611", "Si 3.930 9.563 33.420", "Si 5.712 5.708 34.853", "Si 5.709 7.592 36.263", "Si 7.698 4.547 37.639", "Si 3.921 1.983 33.498", "Si 5.804 9.533 34.863", "Si 5.742 -0.017 36.078", "Si 0.066 7.027 37.419", "Si 0.036 5.760 33.583", "Si 1.887 2.098 34.712", "Si 1.933 3.855 36.321", "Si 3.801 0.638 37.112", "Si 7.726 9.591 33.478", "Si 2.029 5.778 34.935", "Si 2.046 7.750 36.279", "Si 3.887 2.956 37.568", "Si 7.703 1.981 33.361", "Si 2.011 9.578 34.754", "Si 1.986 0.090 35.834", "Si 3.868 7.641 37.852", "Ti 1.705 3.335 39.138", "Ti 4.680 9.076 40.073", "Si 3.180 7.146 40.532", "Si 3.199 5.407 38.909", "Si 2.434 4.312 41.352", "Ti 2.456 0.496 42.911", "Ti 5.555 6.325 43.858", "Si 4.030 4.362 44.219", "Si 4.701 5.274 41.711", "Si 3.963 2.480 42.589", "Ti 5.494 0.436 39.159", "Ti 0.866 6.191 39.999", "Si 7.011 4.325 40.452", "Si 7.054 2.409 39.007", "Si 6.280 1.426 41.355", "Ti 6.305 9.167 42.936", "Ti 1.706 3.450 43.837", "Si 0.175 1.499 44.214", "Si 0.847 2.430 41.691", "Si 0.134 11.139 42.638", "Ti 1.715 8.913 39.124", "Ti 4.718 3.377 40.061", "Si 3.190 1.436 40.423", "Si 3.169 10.999 39.060", "Si 2.385 10.038 41.359", "Ti 2.453 6.270 42.956", "Ti 5.553 0.562 43.840", "Si 4.023 10.154 44.212", "Si 4.664 11.087 41.666", "Si 3.968 8.249 42.626", "Ti 5.534 6.220 39.241", "Ti 0.879 0.486 40.128", "Si 6.916 10.229 40.550", "Si 7.004 8.238 39.316", "Si 6.263 7.149 41.447", "Ti 6.298 3.388 42.941", "Ti 1.702 9.214 43.837", "Si 0.182 7.254 44.224", "Si 0.863 8.135 41.677", "Si 0.125 5.352 42.606", "Si 3.278 1.519 45.097", "Ti 3.288 9.273 46.693", "Ti 6.399 3.542 47.590", "Si 4.871 1.581 47.959", "Si 5.557 2.514 45.438", "Si 4.817 11.232 46.338", "Si 4.123 10.285 48.864", "Ti 4.117 6.478 50.447", "Ti 7.240 0.749 51.345", "Si 5.714 10.340 51.711", "Si 6.407 11.284 49.176", "Si 5.651 8.438 50.098", "Si 4.971 7.536 52.580", "Ti 4.974 3.731 54.163", "Si 7.246 8.537 52.907", "Si 6.501 5.692 53.809", "Si 7.128 10.182 45.113", "Ti 7.137 6.382 46.693", "Ti 2.550 0.655 47.586", "Si 1.020 10.248 47.959", "Si 1.704 11.179 45.428", "Si 0.967 8.346 46.340", "Si 0.271 7.400 48.862", "Ti 0.269 3.590 50.447", "Ti 3.392 9.411 51.347", "Si 1.864 7.454 51.709", "Si 2.558 8.397 49.177", "Si 1.801 5.550 50.100", "Si 1.121 4.649 52.580", "Ti 1.124 0.843 54.163", "Si 3.396 5.649 52.907", "Si 2.651 2.805 53.809", "Si 3.280 7.300 45.117", "Ti 3.290 3.491 46.691", "Ti 6.399 9.316 47.591", "Si 4.866 7.361 47.960", "Si 5.554 8.297 45.434", "Si 4.813 5.457 46.342", "Si 4.123 4.510 48.864", "Ti 4.119 0.704 50.448", "Ti 7.240 6.525 51.347", "Si 5.714 4.567 51.712", "Si 6.409 5.509 49.178", "Si 5.651 2.664 50.098", "Si 4.971 1.762 52.580", "Ti 4.974 9.505 54.163", "Si 7.246 2.762 52.907", "Si 6.501 11.466 53.809", "Si 7.132 4.407 45.110", "Ti 7.138 0.606 46.689", "Ti 2.549 6.427 47.595", "Si 1.018 4.472 47.963", "Si 1.706 5.406 45.437", "Si 0.966 2.570 46.343", "Si 0.272 1.624 48.862", "Ti 0.268 9.367 50.447", "Ti 3.393 3.636 51.346", "Si 1.865 1.678 51.709", "Si 2.557 2.621 49.176", "Si 1.803 11.323 50.097", "Si 1.121 10.423 52.580", "Ti 1.124 6.618 54.163", "Si 3.396 11.424 52.907", "Si 2.651 8.579 53.809"]}, "run_times": ["r²SCAN relaxation in our DFT code, 37 runs (254 to 255 atoms): 343 to 873 s each on 16 vCPUs (AMD EPYC, Intel Xeon).", "search of the dopant's sites with the learned potential PET-MAD (254 atoms): 1,108 s on 16 vCPUs (Intel Xeon).", "r²SCAN single point in our DFT code, 18 runs (2 to 254 atoms): 3 to 870 s each on 16 vCPUs (AMD EPYC).", "r²SCAN single point in our DFT code, 12 runs (254 to 508 atoms): 396 to 845 s each on 32 vCPUs (AMD EPYC).", "HSE06 single point in our DFT code, 12 runs (254 atoms): 142 to 637 s each on 32 vCPUs (AMD EPYC).", "r²SCAN relaxation in our DFT code, 5 runs (508 atoms): 841 to 1,000 s each on 32 vCPUs (AMD EPYC).", "run in our DFT code that needed a larger machine (508 atoms): 866 s on 32 vCPUs (AMD EPYC).", "r²SCAN single point in our DFT code (508 atoms): 814 s on 60 vCPUs (Intel Xeon).", "r²SCAN band edges of a bulk crystal in our DFT code, 2 runs (2 atoms): 5 s each on 16 vCPUs (AMD EPYC).", "HSE06 band edges of a bulk crystal in our DFT code (2 atoms): 7 s on 16 vCPUs (AMD EPYC)."]}